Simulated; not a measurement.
{"subject": "Diffusion of one In adatom at an A step (with a square microfacet) of fcc Co(111)", "series": ["Adatoms at an A step (with a square microfacet) of fcc Co(111), in which the adatom changes", "In adatoms at an A step (with a square microfacet) of metals' close-packed faces, in which the substrate's metal changes"], "substrate": "The cell has Co₈₀ and one adatom, in 10.06 × 10.37 Å at 90°, and is 24.0 Å high. It was cut from the fcc crystal (a = 3.557 Å in RPBE), with close-packed rows along x, and its lowest 40 atoms are held. The slab is the vicinal (3 2 2) face, whose straight steps have no kinks and lie only four or five rows apart. In RPBE the slab's moments of over 0.3 μB are all parallel. The clean slab was relaxed in each semilocal method, also from one random shake, which found nothing lower by over 0.02 eV. No other reconstruction was tried, whatever the real face does.", "method": {"RPBE": "Plane-wave PAW in the DFT code, with a cutoff of 420 eV (the middle of a smooth one), 3 × 3 k-points centred on Γ, Gaussian smearing of 0.15 eV extrapolated to zero, and a dipole correction. Spin is collinear, with a free moment. Each site and saddle is converged to 0.03 eV/Å on DFT's own forces, and each saddle's DFT curvature along its path is negative or nearly zero, unless a doubt says otherwise. Forces had an SCF tolerance of 1e-6 eV an atom, which is looser than the default. Each energy had the default, and the program's search for lower electronic states. In a magnetic slab that search keeps the order of the slab's moments.", "r²SCAN+rVV10": "Converged in the same way at its own lattice constant (-1.5%), with a cutoff of 510 eV. Its points began at RPBE's, and it had no search of its own for other sites or paths.", "search": "The learned potential PET-OMat-S v1.0.0, corrected to this case's 38 RPBE points, proposed the structures. From 17 unlike places it found 5 sites and traced 5 paths between sites, and 2 exchanges with one surface atom, of which DFT followed the lowest if it came within about 0.6 eV of the hops. Every energy here is DFT's, but which sites a saddle joins, and the stability of each point in other directions, rest on that corrected potential.", "left_out": "The energies have no zero-point or thermal part, and no spin–orbit coupling. The cell is neutral, and the surface has no defects but those named."}, "known_errors": ["Against 5 measured barriers along steps, r²SCAN+rVV10's median error is 35% (0.27 eV), and against 10 measured Ehrlich–Schwoebel barriers it is 0.15 eV (120% of their mean size), with 0.68 eV the worst. PBEsol's are 39% and 136%, and RPBE's 30% and 98%. Always guessing the median measured value would err by 18% and 0.05 eV (44%), so both miss our marks. It was noticed afterwards that one measured descent probably counts from a trap at the step's brink. Counted so, r²SCAN+rVV10's median error falls to 0.10 eV (85%), which still misses. Real steps have kinks, at which descent can be easier. On flat faces, mostly of metals, r²SCAN+rVV10's barriers have a median error of 26% against 87 measurements, which misses our mark of 20%.", "Against 26 measured adsorption energies of metal atoms, nearly all on metals, r²SCAN+rVV10's median error is 26% (0.53 eV; always guessing the measured median gives 15%), and it binds too strongly in 21. That misses our mark of 10%.", "A harder search from other starts, begun on another potential, was made for 7 random cases of this sort (1 slower one had not ended, and may do worse). It changed none of 27 barriers by over 0.03 eV, and 1 more had a value in only one of the searches. Rearranged structures are only met by chance, and it met one over 0.1 eV below the usual search's lowest in none of those cases.", "In 4 random cases at steps, one more layer with a finer k-mesh and more vacuum changed barriers by a mean of 0.02 eV (4% of their mean size) and at most 0.05 eV, and adsorption energies by a mean of 0.01 eV (1% or less of their mean size) and at most 0.01 eV. It changed one case's Ehrlich–Schwoebel barriers by more, from +0.09 to -0.06 eV by a hop, and from -0.07 to -0.16 by exchange. Wider terraces weren't tried. "], "meanings": "An adsorption energy is from the clean slab and the free atom, and is negative where the atom binds. The terrace's hop runs along the step, between the first and second rows behind the edge's own. A barrier for descending counts from the lowest site at the brink, or from the terrace's if the brink has none. An Ehrlich–Schwoebel barrier is the descent's saddle less that of the terrace's hop. In an exchange the adatom takes the place of an atom of the edge, and pushes it out to the step's foot. Exchange on the terrace and along the foot isn't covered, though on some (100) faces it is the terrace's easier move.", "energies_eV": {"barrier for hopping on the terrace": {"RPBE": 0.016, "r²SCAN+rVV10": 0.057}, "barrier for hopping along the step's foot": {"RPBE": 0.111, "r²SCAN+rVV10": 0.144}, "barrier for descending by a hop": {"RPBE": 0.3, "r²SCAN+rVV10": 0.468}, "Ehrlich–Schwoebel barrier, by a hop": {"RPBE": 0.303, "r²SCAN+rVV10": 0.468}, "barrier for descending by exchange": {"RPBE": 0.65, "r²SCAN+rVV10": 0.643}, "Ehrlich–Schwoebel barrier, by exchange": {"RPBE": 0.652, "r²SCAN+rVV10": 0.642}, "energy at the step's foot, from the terrace": {"RPBE": -0.378, "r²SCAN+rVV10": -0.426}, "adsorption energy at the step's foot": {"RPBE": -2.881, "r²SCAN+rVV10": -3.668}}, "rates_per_second": {"about": "At 25, 100, 250 and 400 °C, for crossing one copy of that saddle from the site that its barrier counts from, by transition-state theory with no tunnelling or recrossing. Every method takes RPBE's prefactors, which treat the adatom alone, on a held slab, as a quantum harmonic oscillator. The prefactors haven't been checked against measurements, and an error of 0.1 eV in a barrier changes a rate 49-fold at 25 °C and 5.6-fold at 400 °C.", "hopping on the terrace": {"prefactor": "5.6e11, 5.6e11, 5.6e11, 5.6e11 (from vibrations of 0.7, 0.9 and 2.7 THz at the site, and 1.0 and 2.7 THz across the saddle)", "RPBE": "3.0e11, 3.4e11, 3.9e11, 4.2e11", "r²SCAN+rVV10": "6.1e10, 9.5e10, 1.6e11, 2.1e11"}, "hopping along the step's foot": {"prefactor": "1.3e12, 1.3e12, 1.3e12, 1.3e12 (from vibrations of 1.2, 2.5 and 2.9 THz at the site, and 2.3 and 2.9 THz across the saddle)", "RPBE": "1.8e10, 4.2e10, 1.1e11, 2.0e11", "r²SCAN+rVV10": "4.9e9, 1.5e10, 5.5e10, 1.1e11"}, "descending by a hop": {"prefactor": "5.6e11, 5.6e11, 5.6e11, 5.6e11 (assumed to be that for hopping on the terrace, so these rates may be tenfold off or more)", "RPBE": "4.7e6, 4.9e7, 7.2e8, 3.2e9", "r²SCAN+rVV10": "6.8e3, 2.7e5, 1.7e7, 1.7e8"}, "descending by exchange": {"prefactor": "5.6e11, 5.6e11, 5.6e11, 5.6e11 (assumed to be that for hopping on the terrace, so these rates may be tenfold off or more)", "RPBE": "5.7e0, 9.3e2, 3.0e5, 7.6e6", "r²SCAN+rVV10": "7.5e0, 1.2e3, 3.6e5, 8.5e6"}}, "sites_and_saddles_in_RPBE": {"terrace site": {"nearest_neighbours_A": "1 Co at 2.74, 1 Co at 2.82, 1 Co at 2.83", "distance_beyond_the_edge's_row_A": -3.42, "height_over_the_edge's_row_A": 2.42, "most_displaced_atom_of_the_slab": "Co, by 0.02 Å", "adatom's_Bader_charge_e": 0.35, "adatom's_Hirshfeld_moment_muB_along_the_top_layer's": -0.18, "change_in_the_work_function_eV": -0.32, "atoms_around_the_adatom_A": "In 0.00 0.00 0.00; Co -0.02 -1.76 -2.09; Co 1.25 0.39 -2.50; Co -1.28 0.39 -2.49; Co 2.49 -1.74 -2.08; Co -2.52 -1.74 -2.08; Co -0.02 2.51 -2.93"}, "saddle on the terrace": {"energy_over_the_terrace_site_eV": 0.016, "nearest_neighbours_A": "1 Co at 2.71, 1 Co at 2.74, 1 Co at 3.13", "distance_beyond_the_edge's_row_A": -3.1, "height_over_the_edge's_row_A": 2.43, "most_displaced_atom_of_the_slab": "Co, by 0.03 Å", "adatom's_Bader_charge_e": 0.35, "adatom's_Hirshfeld_moment_muB_along_the_top_layer's": -0.19, "change_in_the_work_function_eV": -0.33, "adatom's_rough_share_of_the_motion_along_the_path": 1.0, "atoms_around_the_adatom_A": "In 0.00 0.00 0.00; Co -0.73 -1.46 -2.17; Co 0.55 0.70 -2.59; Co 1.79 -1.42 -2.15; Co -1.96 0.69 -2.55; Co 0.54 -3.52 -1.77; Co 3.05 0.70 -2.57; Co -3.23 -1.43 -2.16; Co -0.72 2.82 -3.00"}, "site at the brink": {"energy_over_the_terrace_site_eV": 0.018, "nearest_neighbours_A": "2 Co at 2.72, 1 Co at 3.05", "distance_beyond_the_edge's_row_A": -1.92, "height_over_the_edge's_row_A": 2.42, "most_displaced_atom_of_the_slab": "Co, by 0.04 Å", "adatom's_Bader_charge_e": 0.34, "adatom's_Hirshfeld_moment_muB_along_the_top_layer's": -0.18, "change_in_the_work_function_eV": -0.32, "atoms_around_the_adatom_A": "In 0.00 0.00 0.00; Co -1.27 -0.27 -2.39; Co 1.28 -0.27 -2.39; Co 0.00 -2.32 -1.98; Co 0.00 1.85 -2.78; Co -2.50 -2.37 -2.00; Co 2.51 -2.37 -2.00; Co -2.51 1.85 -2.80; Co 2.52 1.85 -2.80"}, "saddle of the descent by a hop": {"energy_over_the_terrace_site_eV": 0.319, "nearest_neighbours_A": "1 Co at 2.67, 1 Co at 2.68", "distance_beyond_the_edge's_row_A": 1.19, "height_over_the_edge's_row_A": 2.02, "most_displaced_atom_of_the_slab": "Co, by 0.04 Å", "adatom's_Bader_charge_e": 0.34, "adatom's_Hirshfeld_moment_muB_along_the_top_layer's": -0.12, "change_in_the_work_function_eV": -0.38, "adatom's_rough_share_of_the_motion_along_the_path": 0.98, "atoms_around_the_adatom_A": "In 0.00 0.00 0.00; Co 1.25 0.78 -2.23; Co -1.27 0.78 -2.23; Co -0.01 2.86 -2.59; Co 1.25 -1.12 -3.77; Co -1.28 -1.12 -3.77"}, "saddle of the descent by exchange": {"energy_over_the_terrace_site_eV": 0.668, "nearest_neighbours_A": "1 Co at 2.66, 1 Co at 2.67, 1 Co at 2.75, 1 Co at 2.89", "distance_beyond_the_edge's_row_A": -0.5, "height_over_the_edge's_row_A": 1.76, "most_displaced_atom_of_the_slab": "Co, by 1.34 Å, with its neighbours 1 Co at 2.20, 1 Co at 2.30, 1 Co at 2.50, 1 Co at 2.53, 1 In at 2.66 Å", "adatom's_Bader_charge_e": 0.2, "adatom's_Hirshfeld_moment_muB_along_the_top_layer's": -0.1, "change_in_the_work_function_eV": -0.21, "adatom's_rough_share_of_the_motion_along_the_path": 0.21, "atoms_around_the_adatom_A": "In 0.00 0.00 0.00; Co -0.88 -1.97 -1.56; Co 1.12 1.33 -2.02; Co -1.43 1.26 -1.99; Co 2.28 -0.76 -1.59; Co -2.80 -0.71 -1.57; Co 1.08 -0.59 -3.64; Co -1.39 -0.60 -3.63; Co -0.16 3.39 -2.44"}, "site at the step's foot": {"energy_over_the_terrace_site_eV": -0.378, "nearest_neighbours_A": "1 Co at 2.69, 2 Co at 2.81, 2 Co at 2.82", "distance_beyond_the_edge's_row_A": 2.47, "height_over_the_edge's_row_A": 0.39, "most_displaced_atom_of_the_slab": "Co, by 0.04 Å", "adatom's_Bader_charge_e": 0.28, "adatom's_Hirshfeld_moment_muB_along_the_top_layer's": -0.1, "change_in_the_work_function_eV": -0.1, "atoms_around_the_adatom_A": "In 0.00 0.00 0.00; Co 0.00 -1.69 -2.09; Co -1.25 2.36 -0.85; Co 1.25 2.36 -0.85; Co -1.29 0.47 -2.47; Co 1.29 0.46 -2.47; Co -2.51 -1.67 -2.09; Co 2.51 -1.67 -2.09; Co 0.00 2.61 -2.92"}, "saddle along the step's foot": {"energy_over_the_terrace_site_eV": -0.267, "nearest_neighbours_A": "1 Co at 2.69, 1 Co at 2.72, 1 Co at 2.86, 1 Co at 2.89", "distance_beyond_the_edge's_row_A": 2.69, "height_over_the_edge's_row_A": 0.39, "most_displaced_atom_of_the_slab": "Co, by 0.12 Å", "adatom's_Bader_charge_e": 0.3, "adatom's_Hirshfeld_moment_muB_along_the_top_layer's": -0.1, "change_in_the_work_function_eV": -0.12, "adatom's_rough_share_of_the_motion_along_the_path": 0.98, "atoms_around_the_adatom_A": "In 0.00 0.00 0.00; Co 0.05 0.70 -2.60; Co 0.05 2.56 -0.90; Co -1.21 -1.47 -2.13; Co 1.30 -1.47 -2.13; Co -2.47 0.66 -2.48; Co 2.56 0.66 -2.48; Co -2.45 2.54 -0.90; Co 2.54 2.54 -0.90; Co 0.05 -3.59 -1.71"}}, "clean_surface": {"work_function_eV": {"RPBE": 4.56, "r²SCAN+rVV10": 4.88}, "largest_Hirshfeld_moment_of_an_atom_muB": {"RPBE": 1.95, "r²SCAN+rVV10": 1.96}}, "free_atom": {"moment_muB": {"RPBE": 1.0, "r²SCAN+rVV10": 1.0}}, "run_times": ["r²SCAN+rVV10 relaxation of a bulk metal in the DFT code (1 atoms): 13 s on 8 vCPUs (AMD EPYC).", "r²SCAN+rVV10 relaxation of a clean slab (80 atoms): 780 s on 16 vCPUs (AMD EPYC).", "RPBE relaxation of a bulk metal in the DFT code (1 atoms): 6 s on 8 vCPUs (AMD EPYC).", "RPBE relaxation of a clean slab, 2 runs (80 atoms): 115 to 316 s each on 16 vCPUs (AMD EPYC, AMD EPYC 9755).", "search for sites and paths on the learned potential PET-OMat-S v1.0.0 (81 atoms): 165 s on 8 vCPUs (Intel Xeon).", "RPBE single points that steer the search in the DFT code, 8 runs (81 atoms): 13 to 21 s each on one H100.", "search for sites and paths on the learned potential PET-OMat-S v1.0.0, corrected to the DFT points so far, 6 runs (81 atoms): 109 to 453 s each on 8 vCPUs (AMD EPYC, Intel Xeon).", "RPBE points that settle a minimum, and its search for lower states, in the DFT code, 5 runs (81 atoms): 29 to 53 s each on one H100.", "RPBE points that settle a saddle, and its search for lower states, in the DFT code, 4 runs (81 atoms): 34 to 41 s each on one H100.", "RPBE single point of a clean slab, with the search for lower states, in the DFT code (80 atoms): 1,162 s on 16 vCPUs (Intel Xeon).", "RPBE states of a free atom in the DFT code (1 atoms): 86 s on 8 vCPUs (AMD EPYC).", "RPBE single points for the adatom's vibrations in the DFT code, 6 runs (81 atoms): 26 to 33 s each on one H100.", "r²SCAN+rVV10 single point of a clean slab, with the search for lower states, in the DFT code (80 atoms): 1,119 s on 16 vCPUs (AMD EPYC).", "r²SCAN+rVV10 states of a free atom in the DFT code (1 atoms): 201 s on 8 vCPUs (AMD EPYC).", "r²SCAN+rVV10 points that settle a minimum, and its search for lower states, in the DFT code, 3 runs (81 atoms): 40 to 89 s each on one H100.", "r²SCAN+rVV10 points that settle a saddle, and its search for lower states, in the DFT code, 4 runs (81 atoms): 55 to 90 s each on one H100."]}